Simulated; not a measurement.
{"formula": "Ti5Si2P2", "space_group": "Cmce", "property": "surface energy and work function", "of": {"face": "(1 1 0)", "termination": "half a plane of Ti, with Ti at 0.15 Å and Si at 0.75 Å beneath it as cut"}, "method": {"name": "r²SCAN on a slab", "program": "dft", "known_error": "In our r²SCAN tests, work functions were 0.2 eV too low on average and up to 0.7 (37 faces of 16 crystals), and five elements' mean surface energies within 21% of measurement; compounds' are untested."}, "notes": ["The surface stress is rough: in our test on one face of a metal, it went from 0.8 to 1.9 N/m with the mesh and the thickness.", "The cut leaves half of one plane on each side, and a face that ends in a whole plane can have very different values.", "The cut breaks 26.0 Ti–Ti (2.98 to 3.49 Å), 15.2 Ti–P (2.51 to 2.58 Å), 13.0 Ti–Si (2.58 to 2.62 Å) and 2.2 Si–Si (2.39 Å) bonds per nm², for the two new faces together.", "The slab is bare and stoichiometric. A learned potential (PET-OMat) chose its cut and starting positions, from which r²SCAN relaxed it. A reconstruction may have been missed, and no other thickness was tried."], "structure": {"cell": {"a": 12.469, "b": 6.605, "c": 6.531}, "sites": [["Ti", "4a", 0, 0, 0], ["Ti", "16g", 0.1393, 0.165, 0.3359], ["Si", "8f", 0, 0.1291, 0.6277], ["P", "8d", 0.201, 0, 0]], "relaxed_in": "r²SCAN", "starting_structure": "a guess, made by putting other elements into another crystal's structure, and relaxing or resizing it with learned potentials", "slab": {"atoms": 72, "thickness_A": 11.7, "surface_cell": {"a": 6.53, "b": 14.11, "gamma": 90.0}}}, "values": {"surface_energy_J_per_m2": 2.26, "work_function_eV": 3.48, "tensile_surface_stress_averaged_over_directions_N_per_m": 2.9, "outer_atoms_move_out_from_slab_middle_A": {"Ti": -0.21}}, "ground_state": {"method": "r²SCAN", "program": "dft", "energy_above_hull_meV_per_atom": 0, "magnetic_order": "none"}, "notes_on_the_results": {"notes": ["Relaxing forms new Ti–P bonds of 2.65 Å in place of severed ones.", "Another cut of this face gives 2.2 J/m², as the mean of its two sides.", "Another cut of this face gives 2.17 J/m², as the mean of its two sides."]}, "run_times": {"this_property": ["The learned potential PET-OMat, first guess at the structure, which DFT may not use (18 atoms): 12 s on 4 vCPUs (AMD EPYC).", "The learned potential PET-OMat, screening and relaxations of candidate slabs, 3 runs (at most 112 atoms): from 62 s (1 face) to 8.5 min (14 faces) on 16 vCPUs (AMD EPYC), summing to 11 min.", "r²SCAN relaxation in a fixed cell, 5 runs (cell with vacuum): from 45 s (36 atoms, 36 k-points, 5 steps) to 4.5 min (72 atoms, 18 k-points, 7 steps) on 16 vCPUs (Intel Xeon), summing to 10 min.", "r²SCAN single point, 10 runs: from 35 s (18 atoms, 810 k-points) to 4.9 min (72 atoms, 40 k-points, cell with vacuum) on 16 vCPUs (Intel Xeon), summing to 15 min.", "Together these used 9.8 vCPU-hours.", "These runs were for 5 cuts of its faces together."]}}